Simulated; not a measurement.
{"property": "core-level binding energies and their shifts (XPS)", "surface": "amorphous Al₂O₃ with 7.2 OH per nm²", "species": "SiF4 (silicon tetrafluoride), adsorbed whole. Its Si is bonded to 1 O of the surface. It accepts 1 hydrogen bond. Within the slab 1 O–H bond opened and 1 O–H bond formed.", "structure_from": "r²SCAN+rVV10 in our DFT code relaxed it, after a search with a learned potential. It's the lowest structure found in which the adsorbate stays whole, and its reactions, which may lead lower, weren't searched for. In that functional it lies at -1.22 eV from the clean slab and the free adsorbate.", "series": ["Core levels after adsorption of the compounds SiX4 on amorphous Al₂O₃ with 7.2 OH per nm², changing the ligands", "Core levels after adsorption of the compounds MF4 on amorphous Al₂O₃ with 7.2 OH per nm², changing the central atom M", "Core levels after adsorption of SiF4 on hydroxylated amorphous oxides, changing the oxide"], "slab": "The slab was cut from a glass that the learned potential PET-MAD-S 1.6 quenched from the melt, and that r²SCAN+rVV10 relaxed to zero stress. Its lower part is held, and carries three split water molecules. That potential placed the water, and annealed the slab, and r²SCAN+rVV10 then chose among several forms. Here its cell has 36 Al, 61 O, 14 H, Si and 4 F in all, on 1.11 nm², which makes 0.90 of the added species per nm². This is one patch of 1.1 nm² of one glass, whose sites differ from each other and from other patches'. The clean face is metastable, as a rearranged form of a slab of 111 atoms lies about 1.0 eV lower in r²SCAN+rVV10.", "definition": "A binding energy is the energy that takes one electron out of that atom's core shell, with the other electrons relaxed and the nuclei held, as in the main line of an X-ray photoelectron spectrum (XPS). It counts from the clean face's vacuum level, with the substrate's own lines held where they are on the clean face, as spectra are aligned in practice. A measured spectrum counts from the sample's Fermi level, and so lies several eV lower, so it's the distances between the lines here, the substrate's included, that compare with one. A shift is this line less the other, so that a positive one is a higher binding energy. Its initial-state part is the change in the depth of the shell's Kohn–Sham level without a hole, and its final-state part is the rest, which is negative where the hole is better screened. Satellites, multiplets and vibrations are left out.", "method": "Plane-wave PAW DFT in VASP 6.6.1, in r²SCAN, HSE06 and PBEsol, all on that one structure, with a cutoff of 450 eV, real-space projectors, Gaussian smearing of 0.05 eV, the Γ point, and the Coulomb kernel cut off across the vacuum. The PAW files are Al_GW, O, H, Si_GW and F. Each energy is the difference of two self-consistent total energies, with and without the hole (ΔSCF). The hole is spherical and has no spin, and the rest of the core is frozen. The runs have no spin. The electron leaves the slab. Our own classical correction turns the thin slab, with a hole in every cell, into a thick solid with one hole. It treats the hole as a charge in a layered dielectric (after Komsa and Pasquarello, Phys. Rev. Lett. 110, 095505, 2013), whose permittivity is the slab's own answer to a field in r²SCAN. With a hole the bands' fillings are held, with few or no empty bands, so VASP's warnings of too few bands and of their order are expected. The energy is minimised until a step gains under 3 meV, or for at most 16 steps (twice, if those still gain over 30), in PBEsol from the ground state's orbitals, and then in each other functional from the last one's. That aims at the state which grows out of the ground state, though where the hole pulls an empty level down, electrons can drift into it. Charges are Bader's, from critic2, and count the hole's own. They're only a rough guide to a shift, since a hole makes its atom's basin swell, and the border between two atoms of one element moves easily. So a species' gain of Bader electrons overstates what the hole draws from the slab, most of all where its atom is bonded to the surface. A bond here is a distance within about 0.4 Å of the sum of two covalent radii.", "scale": "The calculation gives only differences, so each functional is made to match one measured line of each element, which no shift depends on: Si 2p3/2 at 107.1 eV in SiH4 gas (our estimate from the 107.3 eV that Ozaki et al., 2016 give for Si 2p, which we take for the doublet's centre); F 1s at 694.31 eV in HF gas (as given by Beach, 1985); O 1s at 539.9 eV in H2O gas (as given by Ozaki et al., 2016); Al 2p3/2 at 72.7 eV from the Fermi level in aluminium (as given by Preobrajenski et al., 2021), with HSE06 made to match r²SCAN on AlCl3 gas instead. ", "known_errors": "Our lab check was on OH, water and small molecules on oxides, half of them on TiO₂. r²SCAN missed 14 measured shifts between two lines of one element in one sample by 0.30 eV on average, or 11% of their mean size (HSE06 by 0.31 eV and PBEsol by 0.29 eV), and by 1.1 at most, and had the right sign in 14 of the 14 of 0.2 eV or more. It missed 4 distances between lines of unlike elements by 0.34 eV on average, or 0.16% (HSE06 by 0.26 eV and PBEsol by 0.53 eV), and by 0.5 at most. That met our own marks. It had no case like this one, with such a species on this sort of substrate, so these values' errors may be larger. The scale of Al is set in a metallic crystal, and carries over to other materials less well. On such scales r²SCAN's binding energies of gases were off from measurements by -0.1 to +0.1 eV for Sn, -1.2 to -0.3 eV for Ti, -1.1 to -0.3 eV for Cr, +0.3 to +0.4 eV for Fe and +0.2 to +0.9 eV for Co (at most 0.3%), and no other element was tested. A distance between such a line and another element's has that error too, and shifts between like compounds should be surer. On the molecules by which we chose the PAW files, r²SCAN's shifts differed on average from those of all-electron PySCF, whose whole core relaxes, by 0.18 eV for Si (7%; 6 molecules; 0.11 eV in the final-state part alone), 0.03 eV for F (3%; 8 molecules; 0.01 eV in the final-state part alone), 0.03 eV for O (2%; 8 molecules; 0.05 eV in the final-state part alone) and 0.15 eV for Al (6%; 6 molecules; 0.09 eV in the final-state part alone). In tests on a few insulators and semiconductors, a line moved by 0.03 eV on average and 0.16 at most with the holes twice as far apart, at the same coverage (21 holes, in PBEsol); by 0.03 eV on average and 0.10 at most with a thicker slab (9 holes, in PBEsol); by 0.01 eV on average and 0.08 at most with a finer k-mesh (15 holes, in PBEsol); by 0.03 eV on average and 0.13 at most with a cutoff of 600 eV and exact projectors (9 holes, in r²SCAN). Between our thin slabs of one compound, the distance of the substrate's own lines from each other varies by up to about 0.4 eV (0.7 in SrTiO₃). No shift of a surface species from a free molecule was checked against measurements, and such a one also has the error of the face's vacuum level. The lines are for this coverage, and include the field of the species in the other cells. In three PBEsol tests outside metals, a quarter of the coverage moved a line by 0.14 to 0.37 eV, or 14 to 27% of the species' change to the vacuum level. A line also depends on its structure: bonds 0.02 Å shorter moved one molecule's Hf 4f by 0.22 eV.", "substrate": {"about": "Its own lines are of a hole on one atom near the clean slab's middle, which is only 5 Å under its outermost atoms, moved by their initial-state shifts to the mean of that element's atoms there.", "binding_energy_eV": {"Al 2p3/2": {"r²SCAN": 79.2, "HSE06": 79.16, "PBEsol": 78.93}, "O 1s": {"r²SCAN": 536.03, "HSE06": 535.99, "PBEsol": 536.04}}, "standard_deviation_of_those_atoms'_levels_in_r²SCAN_eV": {"Al": 0.38, "O": 0.44}, "electronic_permittivity_in_the_slab's_middle_in_r²SCAN": 2.8, "change_of_the_vacuum_level_from_the_clean_face's_in_r²SCAN_eV": 0.4}, "lines": [{"line": "Si 2p3/2", "atom": "Si1", "which_is": "Si in SiF4, bonded to 4 F, and to O of the surface", "atoms_like_it_with_itself": 1, "bond_lengths_ang": {"F": [1.6, 1.61, 1.63, 1.69], "surface O": [1.75]}, "height_over_the_clean_face's_outermost_heavy_atom_ang": 0.1, "binding_energy_eV": {"r²SCAN": 109.56, "HSE06": 109.63, "PBEsol": 109.18}, "shifts": [{"from": "free SiF4's Si bonded to 4 F", "eV": {"r²SCAN": -2.31, "HSE06": -2.35, "PBEsol": -2.41}, "initial-state_part_in_r²SCAN_eV": -0.8, "final-state_part_in_r²SCAN_eV": -1.51}], "in_r²SCAN": {"bader_charge_without_and_with_the_hole_e": [3.28, 3.56], "species'_gain_of_bader_electrons_with_the_hole": 0.24, "correction_for_the_hole's_images_already_included_eV": 3.02}}, {"line": "F 1s", "atom": "F2", "which_is": "F in SiF4, bonded to Si", "atoms_like_it_with_itself": 1, "bond_lengths_ang": {"Si": [1.63]}, "height_over_the_clean_face's_outermost_heavy_atom_ang": 1.7, "binding_energy_eV": {"r²SCAN": 691.25, "HSE06": 691.2, "PBEsol": 691.19}, "shifts": [{"from": "free SiF4's F bonded to Si", "eV": {"r²SCAN": -3.33, "HSE06": -3.35, "PBEsol": -3.33}, "initial-state_part_in_r²SCAN_eV": -2.22, "final-state_part_in_r²SCAN_eV": -1.11}], "in_r²SCAN": {"bader_charge_without_and_with_the_hole_e": [-0.84, 0.0], "species'_gain_of_bader_electrons_with_the_hole": 0.1, "correction_for_the_hole's_images_already_included_eV": 3.21}}, {"line": "F 1s", "atom": "F3", "which_is": "F in SiF4, bonded to Si", "atoms_like_it_with_itself": 3, "bond_lengths_ang": {"Si": [1.69]}, "height_over_the_clean_face's_outermost_heavy_atom_ang": -1.5, "binding_energy_eV": {"r²SCAN": 691.16, "HSE06": 691.07, "PBEsol": 691.06}, "shifts": [{"from": "free SiF4's F bonded to Si", "eV": {"r²SCAN": -3.41, "HSE06": -3.48, "PBEsol": -3.47}, "initial-state_part_in_r²SCAN_eV": -1.6, "final-state_part_in_r²SCAN_eV": -1.81}], "in_r²SCAN": {"bader_charge_without_and_with_the_hole_e": [-0.87, -0.06], "species'_gain_of_bader_electrons_with_the_hole": 0.12, "range_of_the_like_atoms'_initial-state_shifts_from_this_one_eV": [-0.08, 0.35], "correction_for_the_hole's_images_already_included_eV": 2.8}}, {"line": "O 1s", "atom": "O4", "which_is": "surface O bonded to H and Al, and to Si of the species", "atoms_like_it_with_itself": 1, "bond_lengths_ang": {"H": [0.97], "Al": [1.89], "species Si": [1.75]}, "height_over_the_clean_face's_outermost_heavy_atom_ang": -0.2, "binding_energy_eV": {"r²SCAN": 539.45, "HSE06": 539.43, "PBEsol": 539.32}, "shifts": [{"from": "the substrate's own line", "eV": {"r²SCAN": 3.42, "HSE06": 3.44, "PBEsol": 3.27}, "initial-state_part_in_r²SCAN_eV": 2.31, "final-state_part_in_r²SCAN_eV": 1.11}], "in_r²SCAN": {"bader_charge_without_and_with_the_hole_e": [-1.52, -0.93], "correction_for_the_hole's_images_already_included_eV": 2.95}}, {"line": "O 1s", "atom": "O5", "which_is": "surface O bonded to H and 2 Al", "atoms_like_it_with_itself": 1, "bond_lengths_ang": {"H": [1.01], "Al": [1.79, 1.8]}, "hydrogen_bonds": ["donated to O, 1.68 Å from the H"], "height_over_the_clean_face's_outermost_heavy_atom_ang": -2.5, "binding_energy_eV": {"r²SCAN": 538.2, "HSE06": 538.18, "PBEsol": 538.09}, "shifts": [{"from": "the substrate's own line", "eV": {"r²SCAN": 2.17, "HSE06": 2.19, "PBEsol": 2.05}, "initial-state_part_in_r²SCAN_eV": 1.53, "final-state_part_in_r²SCAN_eV": 0.64}], "in_r²SCAN": {"bader_charge_without_and_with_the_hole_e": [-1.56, -0.91], "correction_for_the_hole's_images_already_included_eV": 2.62}}, {"line": "O 1s", "atom": "O6", "which_is": "surface O bonded to 3 Al", "atoms_like_it_with_itself": 1, "bond_lengths_ang": {"Al": [1.77, 1.8, 1.89]}, "hydrogen_bonds": ["accepted from O, 1.68 Å from the H"], "height_over_the_clean_face's_outermost_heavy_atom_ang": -3.0, "binding_energy_eV": {"r²SCAN": 536.06, "HSE06": 536.02, "PBEsol": 536.13}, "shifts": [{"from": "the substrate's own line", "eV": {"r²SCAN": 0.03, "HSE06": 0.03, "PBEsol": 0.08}, "initial-state_part_in_r²SCAN_eV": -0.15, "final-state_part_in_r²SCAN_eV": 0.18}], "in_r²SCAN": {"bader_charge_without_and_with_the_hole_e": [-1.63, -0.93], "correction_for_the_hole's_images_already_included_eV": 2.61}}], "agreement_of_the_functionals": {"shifts_whose_sign_they_agree_on": 5, "shifts_whose_sign_they_disagree_on": 0, "other_shifts_within_0.1_eV_of_zero_in_one_or_more": 1, "their_mean_span": "0.09 eV, or 4% of the shifts' mean size"}, "clean_face's_top_atoms'_binding_energies_in_r²SCAN_eV": ["O bonded to H and 2 Al, 1.3 Å deep: 537.32", "O bonded to H and 2 Al, 2.4 Å deep: 537.54", "O bonded to H and Al, 0.0 Å deep: 536.31", "O bonded to H and Al, 0.5 Å deep: 537.19", "O bonded to H and 3 Al, 2.9 Å deep: 537.35", "O bonded to 3 Al, 2.8 Å deep: 535.97", "O bonded to 3 Al, 2.8 Å deep: 536.76", "O bonded to 2 Al, 2.5 Å deep: 535.84"], "structure": {"about": "In Å, with z along the outward normal. The atoms with lines are numbered, and the rest of the species and the slab's nearest atoms follow.", "cell_ang": [[10.363, 0.0, 0.0], [-0.074, 10.699, 0.0], [0.0, 0.0, 24.0]], "atoms": ["Si1 0.00 0.00 0.00", "F2 -0.41 0.19 1.57", "F3 0.32 -0.03 -1.66", "O4 -1.25 1.17 -0.37", "O5 1.44 2.56 -2.63", "O6 -1.00 1.73 -3.11", "F -0.44 -1.55 -0.04", "F 1.53 0.37 0.25", "H -1.61 1.49 0.46", "H 0.52 2.18 -2.54", "Al -1.78 3.24 -3.61", "Al 1.13 4.25 -3.14", "Al -0.70 0.05 -3.68", "Al 2.36 1.38 -3.65", "Al -2.38 1.33 -1.88", "H -2.38 -2.29 0.01", "H -0.28 -3.24 -1.44", "O -2.18 -0.35 -2.57", "O -2.85 3.03 -2.04", "O -0.57 4.39 -2.87", "O 1.16 0.31 -4.23", "O -1.74 0.14 -5.22", "O 3.35 2.45 -4.63", "H 2.63 -1.57 -1.66", "O -0.15 -1.63 -3.91", "O -3.88 0.45 -1.12", "O -3.09 -2.46 -0.62", "O -1.42 3.41 -5.48", "O 1.34 4.49 -4.88", "O 2.36 5.39 -2.56", "O 3.92 0.76 -2.94", "O -3.88 1.92 -4.21"]}, "run_times": ["the ground state of a slab in VASP, in PBEsol and then r²SCAN and then HSE06, with its answer to a field (116 atoms): 673 s on 16 vCPUs (AMD EPYC).", "a core hole of a slab in VASP, in PBEsol and then r²SCAN and then HSE06, 6 runs (116 atoms): 350 to 591 s each on 16 vCPUs (AMD EPYC)."]}